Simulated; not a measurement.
{"formula": "Y2Pd", "space_group": "I4/mmm", "property": "relaxed structure and formation energy", "method": {"name": "r²SCAN", "program": "dft", "known_error": "On alloys and other crystals with few anions or none in our tests, it missed measured formation enthalpies by 0.05 eV per atom and volumes by 1.5% on average. Its competing phases and elements may have used any of our builds. Put on one zero, their energies agreed within 0.13 meV per atom in nine of ten, but about one magnetic run in fifty ended in another state."}, "notes": ["A learned potential took the relaxation's first steps, and DFT finished it. No distortion of lower symmetry was looked for, except any that an order of spins or orbitals brings, so the crystal may be unstable against one.", "The hull is built from a list of measured and predicted phases of these elements, in the same method. Most of those were relaxed by a learned potential and then loosely by DFT, which in a few left the potential's cell as it was.", "In our tests the cohesive energies of 22 transition metals missed by 0.4 eV per atom on average, and a compound carries its elements' errors in proportion.", "The states at the Fermi level are averaged over about 0.1 eV.", "The formation energy is relative to hcp Y (ferromagnetic in r²SCAN, unlike the real metal; the moments lower that metal by about 40 meV per Y atom) and fcc Pd (ferromagnetic in r²SCAN, unlike the real metal; the moments lower that metal by about 10 meV per Pd atom).", "r²SCAN can give a metal moments that are too large, or that the real one lacks, and can choose the wrong order."], "caution": "Some of these results are doubtful; see the notes after them.", "values": {"formation_energy_eV_per_atom": -0.561, "energy_above_hull_meV_per_atom": 66, "cohesive_energy_eV_per_atom": 4.67, "band_gap_eV": 0.0, "states_at_fermi_level_per_eV_per_atom": 0.65, "unenhanced_sommerfeld_coefficient_mJ_per_K2_per_mol_of_atoms": 1.53, "density_g_per_cm3": 6.23, "volume_Å3_per_atom": 25.26, "magnetic_order": "ferromagnetic", "kind_of_order_is_decided_in_this_method": false, "net_moment_μB_per_formula_unit": 1.13, "dimensions_of_bonding": 3, "is_polar": false, "nearest_neighbours_Å": {"Y–Pd": 3.03}, "neighbours": {"Y": "4 Pd at 3.03 Å and 9 Y (1 at 3.36, 4 at 3.57 and 4 at 3.61 Å)", "Pd": "8 Y at 3.03 Å [cube]"}, "shortest_distances_of_other_pairs_Å": {"Pd–Pd": 3.57}, "lowest_mixture_of_other_formulas": [{"formula": "Y3Pd", "space_group": "Pnma", "share_of_atoms": 0.667, "formation_energy_eV_per_atom": -0.481, "structure_is_from": "the Materials Project"}, {"formula": "YPd", "space_group": "Cmcm", "share_of_atoms": 0.333, "formation_energy_eV_per_atom": -0.921, "structure_is_from": "the Materials Project"}], "energy_above_that_mixture_meV_per_atom": 66}, "structure": {"cell": {"a": 3.572, "c": 11.878}, "sites": [["Y", "4e", 0, 0, 0.3584], ["Pd", "2a", 0, 0, 0]], "relaxed_in": "r²SCAN", "before_relaxation": {"source": "a calculated one from the Alexandria database", "space_group": "I4/mmm", "cell": {"a": 3.556, "c": 12.327}, "sites": [["Y", "4e", 0, 0, 0.3626], ["Pd", "2a", 0, 0, 0]]}}, "notes_on_the_results": {"notes": ["Another structure of this formula, one built by analogy with a form of Y₂Pt, in space group Pnma, lies 62 meV per atom below the crystal. That structure has a formation energy of −0.623 eV per atom and 25.5 Å³ per atom, and is listed with 12 atoms in its primitive cell. On its own mesh of k-points, that structure's gap is zero in r²SCAN.", "The magnetic order is undecided, since the lowest states are too close to rank with confidence."]}, "run_times": {"relaxation_and_ground_state": ["The learned potential PET-MAD, first guess at the structure, which DFT may not use (3 atoms): 13 s on 4 vCPUs (AMD EPYC).", "r²SCAN single point, 12 runs: from 7 s (3 atoms, 400 k-points, light settings) to 58 s (6 atoms, 288 k-points, spin-polarised, light settings) on 4 vCPUs (Intel Xeon), summing to 4.1 min.", "r²SCAN single point (6 atoms, 1,600 k-points, spin-polarised): 9 s on 16 vCPUs (AMD EPYC).", "r²SCAN relaxation (3 atoms, 512 k-points, spin-polarised, 5 steps): 23 s on 4 vCPUs (Intel Xeon).", "r²SCAN relaxation, 3 runs (spin-polarised): from 10 s (3 atoms, 3,200 k-points, 4 steps) to 34 s (6 atoms, 1,600 k-points, 4 steps) on 16 vCPUs, summing to 55 s.", "r²SCAN single point with band energies (3 atoms, 3,200 k-points, bands at 256 k-points, spin-polarised): 7 s on 16 vCPUs (AMD EPYC).", "Together these used 38 vCPU-minutes."]}}